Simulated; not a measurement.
{"formula": "SiC", "space_group": "F-43m", "property": "a dopant's or impurity's charge states, levels and formation energy", "of": {"defect": "Al on C's site"}, "series": ["Guests on C's site in SiC (F-43m)", "Al on C's site in different crystals"], "results": {"r²SCAN": {"method": {"name": "r²SCAN supercell at one k-point, searched from several starting structures in PBEsol, corrected for its size, and set against HSE06's band edges, with the energies of the states that are stable or nearly so from a larger supercell of 144 atoms", "program": "VASP 6.6.1 for the supercells and the alignment of the band edges, and our DFT code for the host's permittivities, gap in HSE06 and competing phases, with our own scripts for the search, the relaxations and the size correction", "known_error": "As it's run here, 23 levels of single acceptors were 0.20 eV from measured ones on average, or 48% of their mean depth, and mostly too deep. It gave no value for 1 more, which may be the harder ones. The tests of the method as it's run here weren't blind: the calculation, and our rules for which values count, were refined after results on those cases had been seen, though nothing was fitted to them. With earlier builds and no larger supercell, a blind test missed our pass mark on 15 acceptors, whose depths were 0.20 eV from measured ones on average (75% of the mean depth), and mostly too large. Formation energies were checked only for 8 interstitial 3d metals in Si, and were 0.43 eV (16%) from measured ones on average, and mostly too low.", "formation_energies": "They are VASP's, all lowered by 0.02 eV, which is our DFT code's difference from it on single points at a charge of +1, each with its own elements. That is because VASP's PAW files here are lighter. At a charge of +5 the shifted energy still lies about 0.11 eV above our DFT code's."}, "values": {"host_band_gap_in_HSE06_eV": 2.23, "stable_charges": [5, 4, 3, 2, 1, 0, -1], "further_charges_may_be_stable": true, "transition_levels": [{"charges": "+5/+4", "above_valence_band_eV": 0.11, "below_conduction_band_eV": 2.12}, {"charges": "+4/+3", "above_valence_band_eV": 0.39, "below_conduction_band_eV": 1.84}, {"charges": "+3/+2", "above_valence_band_eV": 0.8, "below_conduction_band_eV": 1.43}, {"charges": "+2/+1", "above_valence_band_eV": 1.02, "below_conduction_band_eV": 1.2}, {"charges": "+1/0", "above_valence_band_eV": 1.49, "below_conduction_band_eV": 0.74}, {"charges": "0/-1", "above_valence_band_eV": 1.96, "below_conduction_band_eV": 0.27}], "formation_energy_with_fermi_level_at_valence_band_top_eV": {"+5": 3.46, "+4": 3.57, "+3": 3.96, "+2": 4.75, "+1": 5.78, "0": 7.26, "-1": 9.22}, "formation_energy_with_fermi_level_in_mid_gap_eV": 6.89, "growth_for_these_energies": {"favours_the_defect": "most", "chemical_potentials_from_elements_at_0_K_eV": {"Al": 0.0, "C": -0.59}, "in_equilibrium_with": ["elemental Al", "elemental Si"]}, "unpaired_electrons": {"+5": 0, "+4": 1, "+3": 2, "+2": null, "+1": 2, "0": 1, "-1": 0}, "capture_of_a_carrier": {"charge_before": -1, "captures": "hole", "zero_phonon_line_eV": 1.96, "relaxation_energy_eV": 0.3, "mean_phonon_energy_meV": 78, "huang_rhys_factor": 3.8, "classical_barrier_to_nonradiative_capture_eV": 2.29, "emission_peak_if_radiative_eV": 1.66, "emission_width_at_300_K_eV": 0.38}}, "bader_charges": {"method": "Bader's partition of r²SCAN's density in our DFT code, on VASP's structures and spins, in units of e. They are usually much smaller than formal charges.", "by_the_cell's_charge": {"+5": {"guest": 2.04, "atom_that_it_replaces": -2.89, "nearest_neighbours": [{"element": "Si", "count": 3, "mean_charge": 2.5, "in_the_perfect_crystal": 2.89}, {"element": "C", "count": 3, "mean_charge": -3.04, "in_the_perfect_crystal": -2.89}]}, "+4": {"guest": 2.17, "atom_that_it_replaces": -2.89, "nearest_neighbours": [{"element": "Si", "count": 3, "mean_charge": 2.19, "in_the_perfect_crystal": 2.89}, {"element": "C", "count": 3, "mean_charge": -2.96, "in_the_perfect_crystal": -2.89}]}, "+3": {"guest": 2.25, "atom_that_it_replaces": -2.89, "nearest_neighbours": [{"element": "Si", "count": 3, "mean_charge": 1.93, "in_the_perfect_crystal": 2.89}, {"element": "C", "count": 3, "mean_charge": -2.91, "in_the_perfect_crystal": -2.89}]}, "+2": {"guest": 1.87, "atom_that_it_replaces": -2.89, "nearest_neighbours": [{"element": "Si", "count": 4, "mean_charge": 1.88, "in_the_perfect_crystal": 2.89}]}, "+1": {"guest": 1.92, "atom_that_it_replaces": -2.89, "nearest_neighbours": [{"element": "Si", "count": 4, "mean_charge": 1.76, "in_the_perfect_crystal": 2.89}]}, "0": {"guest": 1.99, "atom_that_it_replaces": -2.89, "nearest_neighbours": [{"element": "Si", "count": 4, "mean_charge": 1.62, "in_the_perfect_crystal": 2.89}]}, "−1": {"guest": 2.06, "atom_that_it_replaces": -2.89, "nearest_neighbours": [{"element": "Si", "count": 4, "mean_charge": 1.49, "in_the_perfect_crystal": 2.89}]}}}, "second_code": {"method": "Our DFT code repeated the stable states in r²SCAN as single points on VASP's structures and spins, with its own PAW files and its own energies of the elements. It then searched each for a lower electronic state, with the spin free and the atoms held. The structures, the band edges, any change in a larger supercell and any hydrogen-like estimate are taken from the first calculation, so those aren't checked.", "levels_above_valence_band": {"(+5/+4)": {"VASP_eV": 0.11, "dft_eV": 0.15, "difference_as_percent_of_the_gap": 2.1}, "(+4/+3)": {"VASP_eV": 0.39, "dft_eV": 0.42, "difference_as_percent_of_the_gap": 1.5}, "(+3/+2)": {"VASP_eV": 0.8, "dft_eV": 0.82, "difference_as_percent_of_the_gap": 1.1}, "(+2/+1)": {"VASP_eV": 1.02, "dft_eV": 1.03, "difference_as_percent_of_the_gap": 0.4}, "(+1/0)": {"VASP_eV": 1.49, "dft_eV": 1.48, "difference_as_percent_of_the_gap": -0.3}, "(0/−1)": {"VASP_eV": 1.96, "dft_eV": 1.94, "difference_as_percent_of_the_gap": -0.8}}, "formation_energy_from_the_elements_in_mid_gap": {"VASP_eV": 7.5, "dft_eV": 7.48, "difference_as_percent": -0.3}, "search_by_charge": {"+5": "It found no state more than 0.05 eV lower.", "+4": "It found no state more than 0.05 eV lower.", "+3": "It found no state more than 0.05 eV lower.", "+2": "It found no state more than 0.05 eV lower.", "+1": "It found no state more than 0.05 eV lower.", "0": "It found no state more than 0.05 eV lower.", "−1": "It found no state more than 0.05 eV lower."}}, "g0w0": {"method": "Our DFT code ran G₀W₀ from r²SCAN, without spin–orbit coupling, on the host's own cell, with a k-mesh of 6×6×6, and on the defect's closed shells, with the supercell's 72 sites and one k-point. A closed shell's quasiparticle gives the level with the atoms held, and our own code corrects that for the cell's size, taking its charge as a point. VASP's energy of the relaxation that follows is added where an electron leaves, and subtracted where one arrives. A level that takes several electrons at once is the mean of its steps. These levels weren't converged in the cell's size or checked against measurements, and a d or f level can depend strongly on the functional from which G₀W₀ starts.", "host's_gap_eV": 2.59, "levels": {"(+5/+4)": {"r²SCAN's_level_as_percent_of_HSE06's_gap": 5, "G₀W₀'s_level_above_its_valence_band_eV": 0.06, "as_percent_of_its_gap": 2, "steps": [{"from_charge": 5, "to_charge": 4, "G₀W₀'s_level_with_the_atoms_held_eV": 0.3, "r²SCAN's_relaxation_energy_eV": 0.3, "further_fall_to_the_orientation_as_found_eV": 0.09, "note": "That relaxation is to the final state as relaxed again from its copy nearest the initial structure. The further fall is probably an artefact of this supercell and its k-point. It enters the level as a relaxation does, since the larger supercell's change counts from the orientation as found.", "change_in_a_larger_supercell_eV": 0.15}]}, "(0/−1)": {"r²SCAN's_level_as_percent_of_HSE06's_gap": 88, "G₀W₀'s_level_above_its_valence_band_eV": 1.98, "as_percent_of_its_gap": 77, "steps": [{"from_charge": -1, "to_charge": 0, "G₀W₀'s_level_with_the_atoms_held_eV": 1.75, "r²SCAN's_relaxation_energy_eV": 0.3, "change_in_a_larger_supercell_eV": -0.07}]}}}}, "HSE06": {"method": {"name": "HSE06 supercell at one k-point, with the atoms relaxed from where r²SCAN left them after a search in PBEsol, and corrected for its size, with r²SCAN's changes of energy in a larger supercell of 144 atoms", "program": "Our DFT code, after the semilocal runs in VASP 6.6.1, with our own scripts for the search, the relaxations and the size correction", "known_error": "As it's run here, 22 levels of single acceptors were 0.12 eV from measured ones on average, or 29% of their mean depth. It gave no value for 2 more, which may be the harder ones. The tests of the method as it's run here weren't blind: the calculation, and our rules for which values count, were refined after results on those cases had been seen, though nothing was fitted to them."}, "values": {"host_band_gap_eV": 2.23, "stable_charges": [5, 4, 3, 2, 1, 0, -1], "further_charges_may_be_stable": true, "transition_levels": [{"charges": "+5/+4", "above_valence_band_eV": 0.08, "below_conduction_band_eV": 2.15}, {"charges": "+4/+3", "above_valence_band_eV": 0.33, "below_conduction_band_eV": 1.89}, {"charges": "+3/+2", "above_valence_band_eV": 0.72, "below_conduction_band_eV": 1.5}, {"charges": "+2/+1", "above_valence_band_eV": 0.92, "below_conduction_band_eV": 1.31}, {"charges": "+1/0", "above_valence_band_eV": 1.33, "below_conduction_band_eV": 0.9}, {"charges": "0/-1", "above_valence_band_eV": 1.79, "below_conduction_band_eV": 0.44}], "capture_of_a_carrier": {"charge_before": -1, "captures": "hole", "zero_phonon_line_eV": 1.79, "relaxation_energy_eV": 0.35, "mean_phonon_energy_meV": 80, "huang_rhys_factor": 4.4, "classical_barrier_to_nonradiative_capture_eV": 1.45, "emission_peak_if_radiative_eV": 1.43, "emission_width_at_300_K_eV": 0.42}}}, "DD-RSH-CAM": {"method": {"name": "DD-RSH-CAM supercell at one k-point, with the atoms relaxed from where r²SCAN left them after a search in PBEsol, and corrected for its size, with r²SCAN's changes of energy in a larger supercell of 144 atoms", "program": "Our DFT code, after the semilocal runs in VASP 6.6.1, with our own scripts for the search, the relaxations and the size correction", "known_error": "As it's run here, 20 levels of single acceptors were 0.53 eV from measured ones on average, or 122% of their mean depth, and mostly too deep. We count that as a miss. It gave no value for 4 more, which may be the harder ones. The tests of the method as it's run here weren't blind: the calculation, and our rules for which values count, were refined after results on those cases had been seen, though nothing was fitted to them."}, "values": {"host_band_gap_eV": 2.44, "stable_charges": [5, 4, 3, 2, 1, 0, -1], "further_charges_may_be_stable": true, "transition_levels": [{"charges": "+5/+4", "above_valence_band_eV": 0.22, "below_conduction_band_eV": 2.22}, {"charges": "+4/+3", "above_valence_band_eV": 0.49, "below_conduction_band_eV": 1.95}, {"charges": "+3/+2", "above_valence_band_eV": 0.88, "below_conduction_band_eV": 1.56}, {"charges": "+2/+1", "above_valence_band_eV": 1.07, "below_conduction_band_eV": 1.38}, {"charges": "+1/0", "above_valence_band_eV": 1.48, "below_conduction_band_eV": 0.96}, {"charges": "0/-1", "above_valence_band_eV": 1.94, "below_conduction_band_eV": 0.51}], "capture_of_a_carrier": {"charge_before": -1, "captures": "hole", "zero_phonon_line_eV": 1.94, "relaxation_energy_eV": 0.35, "mean_phonon_energy_meV": 80, "huang_rhys_factor": 4.4, "classical_barrier_to_nonradiative_capture_eV": 1.77, "emission_peak_if_radiative_eV": 1.58, "emission_width_at_300_K_eV": 0.41}}}}, "agreement": "The functionals r²SCAN, HSE06 and DD-RSH-CAM agree that this defect can turn positive (a donor level) or negative (an acceptor level), and that it is stable at a charge of +5, +4, +3, +2, +1, 0 and −1. A level counts here however deep it is, and needn't dope the crystal. Further charges may be stable in each. Of the levels that can be compared, (0/−1) differs most: r²SCAN, HSE06 and DD-RSH-CAM put it 88%, 80% and 80% of the way up their gaps, and differ by 8% of the gap. These results aren't independent: the hybrids start from r²SCAN's structures and spins, or from each other's, and try no other charge, and r²SCAN takes HSE06's band edges.", "formation_energy_from_the_elements_in_mid_gap": {"about": "The guest comes from its element at 0 K, and any atom that it replaces returns to its own, so no compound limits their chemical potentials. The Fermi level is in the middle of HSE06's gap, and each method has its own lowest charge there. The elements have r²SCAN's structures and magnetic orders in each method, but for weak moments and moves worth under 0.05 eV, and any change that r²SCAN found in a larger supercell is added in each. Unless it's noted otherwise, the r²SCAN and rev-vdW-DF2 values are VASP's, shifted by our DFT code's difference from it on single points in r²SCAN. The HSE06 value comes from the same code and supercells as its levels, with no dispersion forces. The rev-vdW-DF2 value comes from single points in VASP on r²SCAN's structures and spins, at each charge within 0.5 eV of the lowest in r²SCAN. HSE06's and rev-vdW-DF2's formation energies haven't been checked against measurements.", "r²SCAN": {"program": "VASP, shifted towards our DFT code", "charge": 1, "energy_eV": 7.48}, "HSE06": {"program": "our DFT code", "charge": 1, "energy_eV": 7.47, "by_charge_with_fermi_level_at_valence_band_top_eV": {"+5": 4.31, "+4": 4.39, "+3": 4.72, "+2": 5.45, "+1": 6.36, "0": 7.69, "−1": 9.48}}, "rev-vdW-DF2": {"program": "VASP, shifted towards our DFT code", "charge": 1, "energy_eV": 7.16}, "agreement": {"on_the_sign": "they agree", "spread_eV": 0.32, "spread_as_percent_of_the_mean_size": 4}}, "explaining_quantities": {"about": "These are for the first supercell, and the charges that came out stable, except those whose energy is only an estimate. Each functional relaxes from the last one's structure, and stops once it's predicted to gain under 8 meV more (16 in r²SCAN, after its first step), so distances may be a few hundredths of an Å off its own minimum, or still the last one's. One k-point can split bonds that should be equal, by as much as 6% for a soft centre in a narrow gap, and so a splitting of that size doesn't show a real distortion. A guest's move off its site may be false too. Orbitals are Kohn–Sham ones at the supercell's one k-point, which misses the band edges, and count from that functional's own valence-band top with no correction for the cell's charge, so they aren't transition levels. The nearest atoms needn't all be bonded.", "host_band_edges_on_r²SCAN's_structure_with_the_mean_potentials_aligned": {"r²SCAN": {"valence_band_top_eV": 0.0, "conduction_band_bottom_eV": 1.72}, "HSE06": {"valence_band_top_eV": -0.49, "conduction_band_bottom_eV": 1.74}}, "host_static_permittivity_in_r²SCAN_principal_values": [9.9, 9.9, 9.9], "r²SCAN": {"moments_and_shares": "within VASP's atomic spheres", "nearest_atoms_of_the_replaced_atom_Å": {"Si": [1.89, 1.89, 1.89, 1.89]}, "by_charge": {"+5": {"nearest_atoms_Å": {"C": [1.98, 1.98, 1.98], "Si": [2.37, 2.37, 2.38]}, "guest_off_its_site_Å": 1.59, "largest_move_of_a_host_atom_Å": 0.4, "the_cell's_moment_μB": 0, "highest_filled_orbital": {"eV": -0.47, "percent_on_the_guest": 0}, "lowest_empty_orbital": {"eV": 1.34, "percent_on_the_guest": 4}}, "+4": {"nearest_atoms_Å": {"C": [2.02, 2.02, 2.02], "Si": [2.29, 2.3, 2.36, 2.52]}, "guest_off_its_site_Å": 1.5, "largest_move_of_a_host_atom_Å": 0.38, "the_cell's_moment_μB": 1, "moment_on_the_guest_μB": 0.03, "highest_filled_orbital": {"eV": 0.69, "percent_on_the_guest": 5}, "lowest_empty_orbital": {"eV": 1.33, "percent_on_the_guest": 5}}, "+3": {"nearest_atoms_Å": {"C": [2.06, 2.06, 2.08], "Si": [2.26, 2.26, 2.27]}, "guest_off_its_site_Å": 1.41, "largest_move_of_a_host_atom_Å": 0.33, "the_cell's_moment_μB": 2, "moment_on_the_guest_μB": 0.07, "highest_filled_orbital": {"eV": 0.78, "percent_on_the_guest": 6}, "lowest_empty_orbital": {"eV": 1.62, "percent_on_the_guest": 7}}, "+2": {"is_settled": false, "nearest_atoms_Å": {"Si": [2.25, 2.25, 2.26, 2.26]}, "guest_off_its_site_Å": 0.01, "largest_move_of_a_host_atom_Å": 0.37, "the_cell's_moment_μB": 3, "moment_on_the_guest_μB": 0.32, "highest_filled_orbital": {"eV": 0.33, "percent_on_the_guest": 14}, "lowest_empty_orbital": {"eV": 1.1, "percent_on_the_guest": 18}}, "+1": {"nearest_atoms_Å": {"Si": [2.21, 2.22, 2.27, 2.27]}, "guest_off_its_site_Å": 0.04, "largest_move_of_a_host_atom_Å": 0.37, "the_cell's_moment_μB": 2, "moment_on_the_guest_μB": 0.2, "highest_filled_orbital": {"eV": 0.8, "percent_on_the_guest": 19}, "lowest_empty_orbital": {"eV": 1.36, "percent_on_the_guest": 18}}, "0": {"nearest_atoms_Å": {"Si": [2.19, 2.2, 2.21, 2.24]}, "guest_off_its_site_Å": 0.05, "largest_move_of_a_host_atom_Å": 0.33, "the_cell's_moment_μB": 1, "moment_on_the_guest_μB": 0.1, "highest_filled_orbital": {"eV": 1.0, "percent_on_the_guest": 18}, "lowest_empty_orbital": {"eV": 1.55, "percent_on_the_guest": 17}}, "-1": {"nearest_atoms_Å": {"Si": [2.18, 2.18, 2.18, 2.18]}, "guest_off_its_site_Å": 0.01, "largest_move_of_a_host_atom_Å": 0.3, "the_cell's_moment_μB": 0, "highest_filled_orbital": {"eV": 1.21, "percent_on_the_guest": 18}, "lowest_empty_orbital": {"eV": 2.48, "percent_on_the_guest": 4}}}}, "HSE06": {"moments_and_shares": "Hirshfeld's and Voronoi's, in our DFT code", "nearest_atoms_of_the_replaced_atom_Å": {"Si": [1.89, 1.89, 1.89, 1.89]}, "by_charge": {"+5": {"nearest_atoms_Å": {"C": [1.97, 1.97, 1.97], "Si": [2.39, 2.39, 2.4]}, "guest_off_its_site_Å": 1.6, "largest_move_of_a_host_atom_Å": 0.42, "the_cell's_moment_μB": 0, "highest_filled_orbital": {"eV": -0.47, "percent_on_the_guest": 1}, "lowest_empty_orbital": {"eV": 2.01, "percent_on_the_guest": 10}}, "+4": {"nearest_atoms_Å": {"C": [2.01, 2.01, 2.01], "Si": [2.31, 2.32, 2.38]}, "guest_off_its_site_Å": 1.52, "largest_move_of_a_host_atom_Å": 0.4, "the_cell's_moment_μB": 1, "moment_on_the_guest_μB": 0.13, "highest_filled_orbital": {"eV": 0.96, "percent_on_the_guest": 12}, "lowest_empty_orbital": {"eV": 2.05, "percent_on_the_guest": 12}}, "+3": {"nearest_atoms_Å": {"C": [2.06, 2.06, 2.07], "Si": [2.28, 2.28, 2.29]}, "guest_off_its_site_Å": 1.42, "largest_move_of_a_host_atom_Å": 0.35, "the_cell's_moment_μB": 2, "moment_on_the_guest_μB": 0.28, "highest_filled_orbital": {"eV": 0.98, "percent_on_the_guest": 13}, "lowest_empty_orbital": {"eV": 2.2, "percent_on_the_guest": 10}}, "+2": {"nearest_atoms_Å": {"Si": [2.27, 2.27, 2.28, 2.28]}, "guest_off_its_site_Å": 0.01, "largest_move_of_a_host_atom_Å": 0.39, "the_cell's_moment_μB": 3, "moment_on_the_guest_μB": 0.64, "highest_filled_orbital": {"eV": 0.41, "percent_on_the_guest": 18}, "lowest_empty_orbital": {"eV": 1.72, "percent_on_the_guest": 20}}, "+1": {"nearest_atoms_Å": {"Si": [2.21, 2.22, 2.29, 2.3]}, "guest_off_its_site_Å": 0.04, "largest_move_of_a_host_atom_Å": 0.39, "the_cell's_moment_μB": 2, "moment_on_the_guest_μB": 0.42, "highest_filled_orbital": {"eV": 0.93, "percent_on_the_guest": 21}, "lowest_empty_orbital": {"eV": 1.98, "percent_on_the_guest": 22}}, "0": {"nearest_atoms_Å": {"Si": [2.19, 2.2, 2.21, 2.28]}, "guest_off_its_site_Å": 0.06, "largest_move_of_a_host_atom_Å": 0.34, "the_cell's_moment_μB": 1, "moment_on_the_guest_μB": 0.2, "highest_filled_orbital": {"eV": 1.06, "percent_on_the_guest": 21}, "lowest_empty_orbital": {"eV": 2.17, "percent_on_the_guest": 20}}, "-1": {"no_atom_moved_in_this_functional": true, "nearest_atoms_Å": {"Si": [2.18, 2.18, 2.18, 2.18]}, "guest_off_its_site_Å": 0.01, "largest_move_of_a_host_atom_Å": 0.3, "the_cell's_moment_μB": 0, "highest_filled_orbital": {"eV": 1.25, "percent_on_the_guest": 21}, "lowest_empty_orbital": {"eV": 3.0, "percent_on_the_guest": 2}}}}, "DD-RSH-CAM": {"moments_and_shares": "Hirshfeld's and Voronoi's, in our DFT code", "nearest_atoms_of_the_replaced_atom_Å": {"Si": [1.89, 1.89, 1.89, 1.89]}, "by_charge": {"+5": {"nearest_atoms_Å": {"C": [1.97, 1.97, 1.97], "Si": [2.39, 2.39, 2.4]}, "guest_off_its_site_Å": 1.61, "largest_move_of_a_host_atom_Å": 0.42, "the_cell's_moment_μB": 0, "highest_filled_orbital": {"eV": -0.48, "percent_on_the_guest": 1}, "lowest_empty_orbital": {"eV": 2.29, "percent_on_the_guest": 10}}, "+4": {"nearest_atoms_Å": {"C": [2.01, 2.01, 2.01], "Si": [2.32, 2.32, 2.38, 2.51]}, "guest_off_its_site_Å": 1.53, "largest_move_of_a_host_atom_Å": 0.4, "the_cell's_moment_μB": 1, "moment_on_the_guest_μB": 0.13, "highest_filled_orbital": {"eV": 0.98, "percent_on_the_guest": 12}, "lowest_empty_orbital": {"eV": 2.33, "percent_on_the_guest": 12}}, "+3": {"nearest_atoms_Å": {"C": [2.05, 2.06, 2.07], "Si": [2.28, 2.29, 2.29]}, "guest_off_its_site_Å": 1.42, "largest_move_of_a_host_atom_Å": 0.35, "the_cell's_moment_μB": 2, "moment_on_the_guest_μB": 0.28, "highest_filled_orbital": {"eV": 1.01, "percent_on_the_guest": 13}, "lowest_empty_orbital": {"eV": 2.46, "percent_on_the_guest": 10}}, "+2": {"nearest_atoms_Å": {"Si": [2.27, 2.27, 2.28, 2.28]}, "guest_off_its_site_Å": 0.01, "largest_move_of_a_host_atom_Å": 0.39, "the_cell's_moment_μB": 3, "moment_on_the_guest_μB": 0.63, "highest_filled_orbital": {"eV": 0.42, "percent_on_the_guest": 18}, "lowest_empty_orbital": {"eV": 2.0, "percent_on_the_guest": 20}}, "+1": {"nearest_atoms_Å": {"Si": [2.22, 2.23, 2.29, 2.3]}, "guest_off_its_site_Å": 0.04, "largest_move_of_a_host_atom_Å": 0.39, "the_cell's_moment_μB": 2, "moment_on_the_guest_μB": 0.42, "highest_filled_orbital": {"eV": 0.96, "percent_on_the_guest": 21}, "lowest_empty_orbital": {"eV": 2.27, "percent_on_the_guest": 22}}, "0": {"nearest_atoms_Å": {"Si": [2.19, 2.21, 2.21, 2.28]}, "guest_off_its_site_Å": 0.06, "largest_move_of_a_host_atom_Å": 0.34, "the_cell's_moment_μB": 1, "moment_on_the_guest_μB": 0.21, "highest_filled_orbital": {"eV": 1.08, "percent_on_the_guest": 22}, "lowest_empty_orbital": {"eV": 2.45, "percent_on_the_guest": 20}}, "-1": {"no_atom_moved_in_this_functional": true, "nearest_atoms_Å": {"Si": [2.18, 2.18, 2.18, 2.18]}, "guest_off_its_site_Å": 0.01, "largest_move_of_a_host_atom_Å": 0.3, "the_cell's_moment_μB": 0, "highest_filled_orbital": {"eV": 1.26, "percent_on_the_guest": 21}, "lowest_empty_orbital": {"eV": 3.23, "percent_on_the_guest": 2}}}}}, "structure": {"host": {"relaxed_in": "r²SCAN", "relaxed_by": "our DFT code", "cell": {"a": 4.357}, "sites": [["Si", "4a", 0, 0, 0], ["C", "4c", 0.25, 0.25, 0.25]], "starting_structure": "a measured one from the Crystallography Open Database"}, "defect_in_r²SCAN": {"supercell_vectors_Å": [[0.0, -4.357, 8.713], [8.713, 0.0, 4.357], [-4.357, 8.713, 0.0]], "the_16_nearest_atoms_from_the_guest_by_charge_Å": {"+5": [["C", 1.24, -1.25, 0.91], ["C", 1.24, 0.91, -1.25], ["C", -0.92, -1.25, -1.24], ["Si", 0.33, -0.33, 2.32], ["Si", -2.33, -0.34, -0.33], ["Si", 0.34, 2.33, -0.34], ["Si", 0.16, -0.18, -2.49], ["Si", 2.49, -0.17, -0.18], ["Si", 0.17, -2.5, -0.17], ["C", -0.95, -1.29, 3.13], ["C", -0.95, 3.13, -1.29], ["C", -3.13, 0.95, -1.29], ["C", 1.29, 0.95, 3.14], ["C", -3.13, -1.29, 0.94], ["C", 1.29, 3.14, 0.95], ["C", 3.45, 0.94, 0.91]], "+4": [["C", -0.84, 1.29, 1.31], ["C", 1.32, 1.27, -0.84], ["C", 1.29, -0.88, 1.28], ["Si", -2.24, 0.29, 0.38], ["Si", 0.39, 0.28, -2.24], ["Si", 0.39, -2.3, 0.37], ["Si", 0.25, 2.5, 0.23], ["Si", 0.23, 0.21, 2.53], ["Si", 2.54, 0.2, 0.22], ["C", -0.87, 1.3, -3.08], ["C", -3.08, 1.31, -0.87], ["C", -0.88, -3.11, 1.34], ["C", 1.36, -3.11, -0.89], ["C", -3.11, -0.93, 1.38], ["C", 1.39, -0.93, -3.11], ["Si", -2.05, -2.09, -2.06]], "+3": [["C", -0.8, 1.35, 1.34], ["C", 1.35, 1.34, -0.8], ["C", 1.36, -0.8, 1.35], ["Si", 0.38, -2.2, 0.38], ["Si", 0.37, 0.37, -2.2], ["Si", -2.21, 0.37, 0.37], ["Si", 0.28, 2.55, 0.27], ["Si", 0.28, 0.28, 2.55], ["Si", 2.56, 0.27, 0.27], ["Si", -1.98, -1.96, -1.97], ["C", 1.41, -3.06, -0.84], ["C", 1.42, -0.84, -3.06], ["C", -0.84, -3.06, 1.42], ["C", -0.84, 1.41, -3.07], ["C", -3.07, -0.83, 1.41], ["C", -3.07, 1.42, -0.84]], "+2, not settled": [["Si", 1.3, -1.31, 1.3], ["Si", -1.31, 1.31, 1.29], ["Si", 1.29, 1.3, -1.31], ["Si", -1.31, -1.29, -1.31], ["C", 2.22, 0.01, 2.21], ["C", 0.01, 2.22, 2.21], ["C", 2.22, 2.22, 0.0], ["C", 2.21, -0.01, -2.23], ["C", 2.21, -2.23, -0.02], ["C", -2.23, 0.0, 2.22], ["C", -0.02, -2.22, 2.22], ["C", -2.23, -2.22, 0.0], ["C", 0.0, -2.23, -2.22], ["C", -2.23, 2.23, -0.02], ["C", -0.02, 2.22, -2.24], ["C", -2.24, 0.01, -2.23]], "+1": [["Si", -1.32, 1.22, 1.28], ["Si", 1.31, 1.22, -1.31], ["Si", -1.31, -1.32, -1.3], ["Si", 1.31, -1.34, 1.28], ["C", 0.0, 2.19, 2.21], ["C", 2.24, 2.19, -0.01], ["C", 2.22, -0.02, 2.21], ["C", -0.01, 2.19, -2.24], ["C", -2.25, 2.21, -0.01], ["C", -0.01, -2.25, 2.21], ["C", -2.23, -0.02, -2.23], ["C", 0.0, -2.26, -2.22], ["C", -2.24, -2.25, 0.0], ["C", 2.23, -2.27, -0.03], ["C", -2.27, -0.04, 2.26], ["C", 2.26, -0.05, -2.27]], "0": [["Si", 1.25, -1.29, 1.26], ["Si", 1.22, 1.24, -1.35], ["Si", -1.35, 1.24, 1.23], ["Si", -1.33, -1.24, -1.31], ["C", -0.03, 2.21, 2.18], ["C", 2.2, 2.2, -0.04], ["C", 2.23, -0.01, 2.23], ["C", -0.04, -2.23, -2.24], ["C", -2.26, -2.22, -0.02], ["C", 2.22, -2.27, -0.03], ["C", -0.04, -2.26, 2.23], ["C", 2.22, -0.03, -2.29], ["C", -2.29, -0.02, 2.23], ["C", -2.29, 2.24, -0.04], ["C", -0.04, 2.24, -2.29], ["C", -2.29, 0.01, -2.28]], "-1": [["Si", -1.27, -1.25, -1.26], ["Si", -1.26, 1.27, 1.25], ["Si", 1.25, 1.27, -1.27], ["Si", 1.26, -1.26, 1.26], ["C", 2.23, -0.01, -2.25], ["C", -2.24, 0.0, 2.25], ["C", -2.25, -2.24, 0.0], ["C", 2.25, 2.24, -0.01], ["C", 0.01, 2.26, 2.24], ["C", -0.01, -2.26, -2.24], ["C", 2.25, 0.0, 2.25], ["C", 2.24, -2.26, -0.01], ["C", -0.01, -2.25, 2.26], ["C", -2.25, 2.26, -0.01], ["C", -0.01, 2.25, -2.27], ["C", -2.26, 0.0, -2.26]]}}}, "notes": {"on all the methods": ["Charges from +5 to −1 were calculated, in a supercell of 72 atoms whose images lie 9.7 Å apart. There, at one mean-value k-point, away from Γ, VASP relaxed 77 defect structures with PBEsol, and then, with r²SCAN, the best at each charge that the defect held. A relaxation stops, often at its first step in the second functional, once it is predicted to gain under 4 meV more in the first or 8 meV in the second (16 after its first step), and that gain is counted. One that runs out of steps may have up to 50 meV left. The size correction (after Kumagai and Oba) uses a static permittivity of 9.9. Of the structures in PBEsol, 44 began from random distortions, at charges of +5, +4, +3, +2, +1, 0 and −1. Where PBEsol left other forms near the best there, the lowest few were relaxed in r²SCAN too. Last, six in PBEsol began from the best structure of a nearby charge. That stage found no clearly lower state that is counted.", "No charge more positive than +5 was calculated, though it may reach one, so a level may be missing, and the formation energy too high.", "Only the nearest neighbours are listed, so longer bonds may be left out.", "Every value leaves out spin–orbit coupling, which in r²SCAN hardly changes the host's gap.", "The host was relaxed with its symmetry kept. On a coarser k-mesh that both codes took, VASP's gap with the supercell's PAW files differs from our DFT code's in HSE06 by +0.004 eV (+0.2%), and in DD-RSH-CAM by +0.025 eV (+1.0%).", "DD-RSH-CAM's share of exact exchange comes from the electronic permittivity in r²SCAN, and wasn't made self-consistent. Fitted to the screening in the random-phase approximation on r²SCAN's bands, its inverse range is 1.45 Å⁻¹.", "The search can still miss a lower structure. In 91 settled defects of a random sample, twelve further random starting structures at each charge that they held lowered the least energy at some Fermi level by over 0.1 eV in 11, in r²SCAN's first supercell. The median of those falls was 0.4 eV (17% of the gap), and the largest 1.9 eV. Counting unstable charges too, 27 of 424 states fell by over 0.1 eV. This record's values include no such further random structures.", "To scale any error here, 0.1 eV is 4.5% of this crystal's gap in HSE06. The tests and other runs of ours that the methods' notes cite mostly used earlier builds of the programs."], "on r²SCAN": ["Aligned by the mean electrostatic potential, HSE06's valence-band top lies 0.49 eV below r²SCAN's, and its conduction-band bottom 0.01 eV above r²SCAN's, whose gap is 1.72 eV with the supercell's settings. Unless it is said below, a deep level stays put while those edges move, so its depth changes by that edge's shift.", "With r²SCAN, VASP also relaxed the states that are stable or nearly so in a larger supercell, of 144 atoms whose images lie 12.7 Å apart, and corrected them likewise. That changed their energies by −0.27 eV at +5, −0.12 eV at +4, −0.06 eV at +3, −0.17 eV at +2, −0.05 eV at +1, −0.02 eV at 0 and −0.08 eV at −1. The results include those changes, while the structures and the relaxation that follows a capture are the first cell's. Any other charge takes the change of the nearest one that was repeated. Counting from the valence-band top, the first cell alone gave (+4/+3) at 0.33 eV; (+3/+2) at 0.90 eV; (+2/+1) at 0.90 eV; (+1/0) at 1.46 eV; (0/−1) at 2.03 eV. A still larger cell might move (+5/+4), (+3/+2) and (+2/+1) by up to as much again, either way.", "At a charge of −1, it has 4 Si at 2.18 Å, where C had 4 Si at 1.89 Å. At a charge of 0, with one unpaired electron and 40% of the atoms' spin on one Si and one Al, it has 4 Si at 2.19 to 2.24 Å, where C had 4 Si at 1.89 Å. At a charge of +1, with two unpaired electrons and 43% of the atoms' spin on one Al and two Si, it has 4 Si at 2.21 to 2.27 Å, where C had 4 Si at 1.89 Å. At a charge of +2, with three unpaired electrons, it has 4 Si at 2.25 Å, where C had 4 Si at 1.89 Å. At a charge of +3, with two unpaired electrons and 53% of the atoms' spin on three Si and one Al, it has 3 C at 2.07 Å and 3 Si at 2.26 Å, where C had 4 Si at 1.89 Å (of which 1 Si is now 3.41 Å away), and lies 1.4 Å off the site.", "At a charge of −1 the defect can capture a hole from the valence-band top, which frees 1.96 eV. The atoms then move, by 0.8 amu^½ Å in mass-weighted distance, and give 0.30 eV to phonons, so the emission peaks at 1.66 eV. Of that relaxation, 0.11 eV is the correction for the cell's size, mostly for the ions' polarisation beyond it. The motion and its forces are only those within the cell. By the forces that set off that motion, the phonons' mean energy is 78 meV, and so the Huang–Rhys factor is 3.8. That makes the band 0.36 eV wide at half its height in the cold, and 0.38 eV at 300 K. The two states' parabolas cross 2.3 eV up, which is the classical barrier to capture without light. Any error in HSE06's gap passes into these energies. Stiff modes rule the phonons' mean energy, so the Huang–Rhys factor is a lower bound. In our tests of an earlier version of this method in GaN, emission peaks were 0.15 to 0.9 eV too low, or 4 to 26% of its gap.", "The spin isn't settled, since in the first supercell, with one unpaired electron the charge of +2 lies only about 0.10 eV higher than with three. That near the valence-band top, and at so high a charge, (+5/+4) may not lie in the gap at all, given the error of the correction for the cell's size. At a charge of +5 the correction for the cell's size is 5.5 eV. It takes the charge as a point, and hasn't been tested here at so high a charge, so what rests on that state is less sure than usual.", "The size correction reaches 5.5 eV in the first supercell, so the energy at a charge of +5, +4 and +3 is less sure. The level (+5/+4) lies inside r²SCAN's own valence band, and would leave the gap if it moved with that edge to HSE06's. The level (+4/+3) lies inside r²SCAN's own valence band, and would leave the gap if it moved with that edge to HSE06's. The charge +2 is stable by only 0.11 eV, which is within this method's error, so it may not be stable at all. Its structure at a charge of +5 and +4 isn't described here, and may differ by bonds that are broken or made.", "The chemical potentials rest on energies at 0 K in r²SCAN, by our DFT code, of the elements, the host and any competing phases, each relaxed within its symmetry and searched for lower magnetic states in small cells. Those phases were picked from lists of known and predicted crystals by earlier calculations and learned potentials' estimates, so one may have been missed. Unmeasured cells that seem to be only the host with a little of the guest weren't counted."], "on HSE06": ["Our DFT code then relaxed the perfect cell and eight of the defect's structures in HSE06, on the same lattice. The perfect cell's atoms hardly moved. The valence-band top is the perfect cell's highest level, moved by HSE06's step from its k-point to the true top, and the gap of 2.2 eV is HSE06's by our DFT code.", "At each structure's end our DFT code searched for a lower electronic state, with the net spin free. The atoms were held in that search, so it can miss a state that is lower only once they have moved. For the states that count it found none more than 0.03 eV lower.", "With r²SCAN, VASP also relaxed the states that are stable or nearly so in a larger supercell, of 144 atoms whose images lie 12.7 Å apart, and corrected them likewise. That changed their energies by −0.27 eV at +5, −0.12 eV at +4, −0.06 eV at +3, −0.17 eV at +2, −0.05 eV at +1, −0.02 eV at 0 and −0.08 eV at −1. HSE06 wasn't run in that cell, and its energies at those charges are given the same changes. A still larger cell might move a level by up to as much again, either way. Any other charge takes the change of the nearest one that was repeated.", "As the Fermi level rises through the gap, the defect's charge goes from +5 to +4, then +3, then +2, then +1, then 0, then −1. (+5/+4) lies 0.08 eV above the valence-band top and 2.15 eV below the conduction-band bottom. (+4/+3) lies 0.33 eV above the valence-band top and 1.89 eV below the conduction-band bottom. (+3/+2) lies 0.72 eV above the valence-band top and 1.50 eV below the conduction-band bottom. (+2/+1) lies 0.92 eV above the valence-band top and 1.31 eV below the conduction-band bottom. (+1/0) lies 1.33 eV above the valence-band top and 0.90 eV below the conduction-band bottom. (0/−1) lies 1.79 eV above the valence-band top and 0.44 eV below the conduction-band bottom.", "Counting from the valence-band top, the study from r²SCAN's energies, in the same gap, has (+5/+4) at 0.11 eV; (+4/+3) at 0.39 eV; (+3/+2) at 0.80 eV; (+2/+1) at 1.02 eV; (+1/0) at 1.49 eV; (0/−1) at 1.96 eV.", "At a charge of −1, it has 4 Si at 2.18 Å, where C had 4 Si at 1.89 Å. At a charge of 0, with one unpaired electron and 44% of the atoms' spin on one Si and one Al, it has 4 Si at 2.19 to 2.28 Å, where C had 4 Si at 1.89 Å. At a charge of +1, with two unpaired electrons and 46% of the atoms' spin on one Al and two Si, it has 4 Si at 2.21 to 2.30 Å, where C had 4 Si at 1.89 Å. At a charge of +2, with three unpaired electrons, it has 4 Si at 2.27 Å, where C had 4 Si at 1.89 Å. At a charge of +3, with two unpaired electrons and 54% of the atoms' spin on one Al and three Si, it has 3 C at 2.06 Å and 3 Si at 2.28 Å, where C had 4 Si at 1.89 Å (of which 1 Si is now 3.44 Å away), and lies 1.4 Å off the site.", "The defect's own relaxation in HSE06 gained 0.01 eV at +5, 0.02 eV at +4, 0.02 eV at +3, 0.03 eV at +2, 0.00 eV at +1, 0.01 eV at 0 and 0.00 eV at −1.", "At a charge of −1 the defect can capture a hole from the valence-band top, which frees 1.79 eV. The atoms then move, by 0.9 amu^½ Å in mass-weighted distance, and give 0.35 eV to phonons, so the emission peaks at 1.43 eV. Of that relaxation, 0.10 eV is the correction for the cell's size, mostly for the ions' polarisation beyond it. The motion and its forces are only those within the cell. By the forces that set off that motion, the phonons' mean energy is 80 meV, and so the Huang–Rhys factor is 4.4. That makes the band 0.40 eV wide at half its height in the cold, and 0.42 eV at 300 K. The two states' parabolas cross 1.4 eV up, which is the classical barrier to capture without light. Any error in HSE06's gap passes into these energies. Stiff modes rule the phonons' mean energy, so the Huang–Rhys factor is a lower bound. This hybrid's light, as it's calculated here, wasn't checked against measurement.", "That near the valence-band top, and at so high a charge, (+5/+4) may not lie in the gap at all, given the error of the correction for the cell's size. At a charge of +5 the correction for the cell's size is 4.7 eV. It takes the charge as a point, and hasn't been tested here at so high a charge, so what rests on that state is less sure than usual.", "The charge +2 is stable by only 0.10 eV, which is within this method's error, so it may not be stable at all."], "on DD-RSH-CAM": ["Our DFT code then relaxed the perfect cell and eight of the defect's structures in DD-RSH-CAM, on the same lattice. The perfect cell's atoms hardly moved. The valence-band top is the perfect cell's highest level, moved by DD-RSH-CAM's step from its k-point to the true top, and the gap of 2.4 eV is DD-RSH-CAM's by our DFT code. DD-RSH-CAM's share of exact exchange falls from 100% at short range to 15% at long range, which is the inverse of the crystal's electronic permittivity, and is half way between at 0.3 Å.", "At each structure's end our DFT code searched for a lower electronic state, with the net spin free. The atoms were held in that search, so it can miss a state that is lower only once they have moved. For the states that count it found none more than 0.03 eV lower.", "With r²SCAN, VASP also relaxed the states that are stable or nearly so in a larger supercell, of 144 atoms whose images lie 12.7 Å apart, and corrected them likewise. That changed their energies by −0.27 eV at +5, −0.12 eV at +4, −0.06 eV at +3, −0.17 eV at +2, −0.05 eV at +1, −0.02 eV at 0 and −0.08 eV at −1. DD-RSH-CAM wasn't run in that cell, and its energies at those charges are given the same changes. A still larger cell might move a level by up to as much again, either way. Any other charge takes the change of the nearest one that was repeated.", "As the Fermi level rises through the gap, the defect's charge goes from +5 to +4, then +3, then +2, then +1, then 0, then −1. (+5/+4) lies 0.22 eV above the valence-band top and 2.22 eV below the conduction-band bottom. (+4/+3) lies 0.49 eV above the valence-band top and 1.95 eV below the conduction-band bottom. (+3/+2) lies 0.88 eV above the valence-band top and 1.56 eV below the conduction-band bottom. (+2/+1) lies 1.07 eV above the valence-band top and 1.38 eV below the conduction-band bottom. (+1/0) lies 1.48 eV above the valence-band top and 0.96 eV below the conduction-band bottom. (0/−1) lies 1.94 eV above the valence-band top and 0.51 eV below the conduction-band bottom.", "Counting from the valence-band top, the study from r²SCAN's energies, in HSE06's gap of 2.2 eV, has (+5/+4) at 0.11 eV; (+4/+3) at 0.39 eV; (+3/+2) at 0.80 eV; (+2/+1) at 1.02 eV; (+1/0) at 1.49 eV; (0/−1) at 1.96 eV. That puts (+5/+4) 2.12 eV, (+4/+3) 1.84 eV, (+3/+2) 1.43 eV, (+2/+1) 1.20 eV, (+1/0) 0.74 eV and (0/−1) 0.27 eV below HSE06's conduction-band bottom.", "At a charge of −1, it has 4 Si at 2.18 Å, where C had 4 Si at 1.89 Å. At a charge of 0, with one unpaired electron and 44% of the atoms' spin on one Si and one Al, it has 4 Si at 2.19 to 2.28 Å, where C had 4 Si at 1.89 Å. At a charge of +1, with two unpaired electrons and 46% of the atoms' spin on one Al and two Si, it has 4 Si at 2.22 to 2.30 Å, where C had 4 Si at 1.89 Å. At a charge of +2, with three unpaired electrons, it has 4 Si at 2.27 Å, where C had 4 Si at 1.89 Å. At a charge of +3, with two unpaired electrons and 53% of the atoms' spin on one Al and three Si, it has 3 C at 2.06 Å and 3 Si at 2.28 Å, where C had 4 Si at 1.89 Å (of which 1 Si is now 3.45 Å away), and lies 1.4 Å off the site.", "The defect's own relaxation in DD-RSH-CAM gained 0.01 eV at +5, 0.02 eV at +4, 0.02 eV at +3, 0.04 eV at +2, 0.01 eV at +1, 0.01 eV at 0 and 0.00 eV at −1.", "At a charge of −1 the defect can capture a hole from the valence-band top, which frees 1.94 eV. The atoms then move, by 0.9 amu^½ Å in mass-weighted distance, and give 0.35 eV to phonons, so the emission peaks at 1.58 eV. Of that relaxation, 0.10 eV is the correction for the cell's size, mostly for the ions' polarisation beyond it. The motion and its forces are only those within the cell. By the forces that set off that motion, the phonons' mean energy is 80 meV, and so the Huang–Rhys factor is 4.4. That makes the band 0.40 eV wide at half its height in the cold, and 0.41 eV at 300 K. The two states' parabolas cross 1.8 eV up, which is the classical barrier to capture without light. Any error in DD-RSH-CAM's gap passes into these energies. Stiff modes rule the phonons' mean energy, so the Huang–Rhys factor is a lower bound. This hybrid's light, as it's calculated here, wasn't checked against measurement.", "That near the valence-band top, and at so high a charge, (+5/+4) may not lie in the gap at all, given the error of the correction for the cell's size. At a charge of +5 the correction for the cell's size is 4.7 eV. It takes the charge as a point, and hasn't been tested here at so high a charge, so what rests on that state is less sure than usual.", "The charge +2 is stable by only 0.10 eV, which is within this method's error, so it may not be stable at all."]}, "run_times": ["HSE06 single point, with a search for lower states, in our DFT code (72 atoms): 85 s on 8 vCPUs (AMD EPYC).", "HSE06 relaxation, with a search for lower states, in our DFT code (72 atoms): 34 s on 8 vCPUs (AMD EPYC).", "HSE06 band edges of the host in our DFT code (2 atoms): 5 s on 16 vCPUs (AMD EPYC).", "HSE06 relaxation, with a search for lower states, in our DFT code, 8 runs (72 atoms): 11 to 27 s each on one H200.", "DD-RSH-CAM single point, with a search for lower states, in our DFT code (72 atoms): 107 s on 8 vCPUs (AMD EPYC).", "DD-RSH-CAM relaxation, with a search for lower states, in our DFT code (72 atoms): 48 s on 8 vCPUs (AMD EPYC).", "DD-RSH-CAM band edges of the host in our DFT code (2 atoms): 7 s on 16 vCPUs (AMD EPYC).", "DD-RSH-CAM relaxation, with a search for lower states, in our DFT code, 8 runs (72 atoms): 19 to 45 s each on one H200.", "HSE06 single point, with a search for lower states, in our DFT code (72 atoms): 12 s on one H200.", "DD-RSH-CAM single point, with a search for lower states, in our DFT code (72 atoms): 35 s on one H200.", "HSE06 single point of a reference in our DFT code, 2 runs (1 to 4 atoms): 7 to 16 s each on 8 vCPUs (AMD EPYC).", "r²SCAN single point, with a search for lower states, in our DFT code, 8 runs (72 atoms): 35 to 67 s each on 8 vCPUs (AMD EPYC, Intel Xeon).", "r²SCAN single point of a reference in our DFT code, 2 runs (1 to 4 atoms): 2 to 4 s each on 8 vCPUs (AMD EPYC).", "G₀W₀ of the host in our DFT code (2 atoms): 5 s on 16 vCPUs (AMD EPYC).", "G₀W₀ of a doped supercell in our DFT code, 2 runs (72 atoms): 25 s each on 16 vCPUs (Intel Xeon)."]}